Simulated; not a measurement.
{"formula": "Sc2PtGa3", "space_group": "P3m1", "property": "orbital make-up of the electronic states", "method": {"name": "r²SCAN, with Löwdin's projections of the states", "program": "our DFT code", "known_error": "In our tests on 61 crystals, our DFT code and VASP agreed within 0.05 eV on a centre and 1 point on a share nine times in ten, but another choice of orbitals often changes a share by 10 to 60% of itself, and typically moves a centre by 0.1 eV, or by 0.3 for an early metal's d and 0.7 for a metal's p."}, "notes": ["Our DFT code projects the states on free atoms' orbitals, made orthogonal by Löwdin's method, and our own script averages over energy, so counts and shares are approximate.", "A shell's centre is the mean energy of the middle 80% of its filled states, over all its element's atoms, and its marks are the means around their 10% and 90% points. Its count includes its share of the bonds, so a formally empty shell has one too.", "Energies are from the Fermi level, and states are counted down to −12 eV, or −17 for Sc 3d, Ga 4s and Ga 4p. A shell may have gaps between its marks, so its centre is a mean and needn't be a level. Weight in a distant band can pull a mark far out, and the centre too.", "Densities of states are of both spins, and are converged to about 5%, except beside narrow peaks and in dips. Those at the Fermi level are averaged over about 0.1 eV, so beside a steep edge they take in its tail.", "The rest of the states lies in shells that aren't named, such as most elements' outer s, or in no orbital, as between the atoms. Most metals' empty p shells aren't projected on, so their neighbours' counts and shares take in part of that weight.", "The d shell of Sc is wide enough to take in part of the neighbours' states, so its weight in the filled states and at the Fermi level can be too high.", "These states are calculated without spin–orbit coupling, which would split Pt 5d."], "values": {"filled_shells": {"Sc 3d": {"electrons_per_atom": 1.8, "centre_eV": -2.01, "lower_mark_eV": -6.0, "upper_mark_eV": -0.2}, "Pt 5d": {"electrons_per_atom": 8.9, "centre_eV": -3.62, "lower_mark_eV": -4.9, "upper_mark_eV": -2.0}, "Ga 4s": {"electrons_per_atom": 1.1, "centre_eV": -6.91, "lower_mark_eV": -9.3, "upper_mark_eV": -2.5}, "Ga 4p": {"electrons_per_atom": 2.4, "centre_eV": -3.03, "lower_mark_eV": -7.1, "upper_mark_eV": -0.5}}, "states_at_the_fermi_level_per_eV_per_atom": 0.54, "mean_states_per_eV_per_atom_in_ranges_from_the_fermi_level": {"−1.5 to 0 eV": 0.54, "−0.3 to 0 eV": 0.65, "0 to 0.3 eV": 0.36, "0 to 1.5 eV": 0.34}, "shares_at_the_fermi_level_percent": {"Sc 3d": 51, "Ga 4p": 30, "Pt 5d": 10, "Ga 4s": 3, "the rest": 6}, "states_at_the_fermi_level_per_eV_per_atom_of_its_element": {"Sc 3d": 0.83, "Pt 5d": 0.31, "Ga 4s": 0.034, "Ga 4p": 0.32}}, "structure": {"cell": {"a": 4.28, "c": 6.786}, "sites": [["Sc", "1a", 0, 0, 0], ["Sc", "1a", 0, 0, 0.4675], ["Pt", "1b", "1/3", "2/3", 0.185], ["Ga", "1b", "1/3", "2/3", 0.7862], ["Ga", "1c", "2/3", "1/3", 0.2584], ["Ga", "1c", "2/3", "1/3", 0.6779]], "relaxed_in": "r²SCAN", "starting_structure": "a calculated one, made by putting other elements into a structure from the Materials Project or the Crystallography Open Database and relaxing it with the learned potential PET-OMat"}, "ground_state": {"method": "r²SCAN", "program": "our DFT code", "energy_above_hull_meV_per_atom": 61, "magnetic_order": "none"}, "notes_on_the_results": {"notes": ["Within 1.5 eV of the Fermi level the density of states, per eV and atom and averaged over about 0.1 eV, is highest (0.68) at −0.10 eV. It stays above half of that from −2.68 to +0.18 eV, which reaches beyond those 1.5 eV. Within 1.5 eV of the Fermi level it is lowest (0.18) at +0.45 eV."]}, "run_times": {"this_property": ["Our DFT code, r²SCAN single point with density of states (6 atoms, 600 k-points, 3,240-point k-mesh for the density of states): 13 s on 16 vCPUs (AMD EPYC)."]}}